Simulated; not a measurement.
{"formula": "AgF2", "space_group": "Pbca", "property": "surface energy and band edges", "of": {"face": "(0 0 1)", "termination": "F, with Ag at 0.75 Å beneath it as cut"}, "method": {"name": "r²SCAN on a slab, with HSE06 for the band edges that are marked so", "program": "dft", "known_error": "Magnets with a gap are untested, and on ten faces of other crystals ionisation energies were on average 0.8 eV too low in r²SCAN and 0.4 eV off in HSE06, and up to 1.7 and 1.1 too low."}, "notes": ["The slab was started in the crystal's magnetic order, and no other was tried at the face.", "The moments are sizes, for each element's outermost atoms, however deep those lie. Each is within a sphere whose radius is about 0.4 of its atom's shortest bond, so a change in that bond at the face changes the value by that alone.", "The cut breaks only long contacts, 13.8 Ag–F (2.60 Å) per nm², for the two new faces together.", "The slab's atoms weren't shaken in DFT, so any distortion that orders the orbitals at the face may have been missed. In our tests with a U on six faces whose ions have a choice of orbitals, shaking lowered two surface energies, by 12 and 23%.", "The slab is bare and stoichiometric. A learned potential (PET-OMat) chose its cut and starting positions, from which r²SCAN relaxed it, with its middle held. A reconstruction may have been missed.", "The remaining notes are on the crystal's structure and ground state.", "r²SCAN can choose the wrong magnetic order, or give one to a crystal that really has none."], "caution": "The crystal's structure or ground state is in some doubt; see the notes after the results.", "values": {"surface_energy_J_per_m2": 0.24, "ionisation_energy_eV": 7.46, "electron_affinity_eV": 6.72, "ionisation_energy_hse06_eV": 8.63, "electron_affinity_hse06_eV": 6.04, "gap_at_face_eV": 0.74, "tensile_surface_stress_averaged_over_directions_N_per_m": 0.1, "outer_atoms_move_out_from_slab_middle_A": {"F": -0.05}, "moment_within_spheres_of_topmost_atoms_μB": {"Ag": 0.46}, "their_moment_within_spheres_in_the_crystal_μB": {"Ag": 0.48}}, "structure": {"cell": {"a": 5.145, "b": 5.622, "c": 5.782}, "sites": [["Ag", "4a", 0, 0, 0], ["F", "8c", 0.1872, 0.1978, 0.37]], "relaxed_in": "r²SCAN", "starting_structure": "a measured one from the Crystallography Open Database", "slab": {"atoms": 36, "thickness_A": 17.3, "surface_cell": {"a": 5.15, "b": 5.62, "gamma": 90.0}}}, "ground_state": {"method": "r²SCAN", "program": "dft", "energy_above_hull_meV_per_atom": 0, "magnetic_order": "antiferromagnetic"}, "notes_on_the_results": {"notes": ["The remaining notes are on the crystal's structure and ground state.", "Without a U, the gap in r²SCAN of a compound with moments on an open d shell can be several times too narrow."]}, "run_times": {"this_property": ["The learned potential PET-OMat, first guess at the structure, which DFT may not use (12 atoms): 11 s on 4 vCPUs (AMD EPYC).", "The learned potential PET-OMat, screening and relaxations of candidate slabs, 3 runs (at most 96 atoms): from 73 s (1 face) to 4.3 min (12 faces) on 16 vCPUs (AMD EPYC), summing to 7.2 min.", "r²SCAN relaxation in a fixed cell, 8 runs (spin-polarised, cell with vacuum): from 41 s (36 atoms, 20 k-points, 7 steps) to 2.0 min (48 atoms, 16 k-points, 6 steps) on 16 vCPUs, summing to 9.6 min.", "r²SCAN single point, 13 runs (spin-polarised): from 5 s (12 atoms, 175 k-points) to 2.2 min (48 atoms, 25 k-points, cell with vacuum) on 16 vCPUs, summing to 10 min.", "r²SCAN single point, 2 runs (24 atoms, 12 k-points, spin-polarised, cell with vacuum): 45 to 66 s each on 4 vCPUs (Intel Xeon).", "r²SCAN single point with band energies, 4 runs (spin-polarised, cell with vacuum): from 56 s (36 atoms, 30 k-points, bands at 38 k-points) to 1.7 min (36 atoms, 30 k-points, bands at 28 k-points) on 16 vCPUs, summing to 5.3 min.", "r²SCAN single point with band energies, 2 runs (12 atoms, bands at 1 k-point, spin-polarised): 17 s (54 k-points) and 29 s (108 k-points) on 4 vCPUs (Intel Xeon).", "HSE06 single point with band energies (12 atoms, 54 k-points, bands at 5 k-points, spin-polarised): 47 s on 16 vCPUs (Intel Xeon).", "HSE06 single point, 4 runs (spin-polarised, cell with vacuum): from 69 s (24 atoms, 12 k-points) to 5.0 min (36 atoms, 9 k-points) on 16 vCPUs, summing to 10 min.", "Together these used 12 vCPU-hours.", "These runs were for 4 cuts of its faces together."]}}